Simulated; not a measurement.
{"formula": "Sr3La4O9", "space_group": "R3", "property": "large polarons", "method": {"name": "r²SCAN, by Fröhlich's model and Feynman's solution of it, from the band masses, the Born charges and the vibrations at Γ", "program": "dft", "known_error": "In our tests on six simple semiconductors and halides, the electrons' coupling lay within 20% of the value that follows from measurements in five (listed by Devreese, arXiv:cond-mat/0004497) and was half of it in CuCl (whose measured phonon we took from memory), and holes, edges of d or f bands and compounds of Pb, Bi or Po weren't tested."}, "notes": ["Masses are in electron masses, at the polar phonons' energy from each band edge, and α is the Fröhlich coupling. The model leaves out short-range forces, which can trap a carrier whatever its α.", "Here k is in the reciprocal vectors of the cell that is given.", "The remaining notes are on the crystal's structure and ground state.", "The gap in r²SCAN is typically 20 to 30% too narrow, by our tests."], "structure": {"cell": {"a": 6.197, "c": 26.864}, "sites": [["Sr", "3a", 0, 0, 0], ["Sr", "3a", 0, 0, 0.1804], ["Sr", "3a", 0, 0, 0.5676], ["La", "3a", 0, 0, 0.3085], ["La", "3a", 0, 0, 0.4365], ["La", "3a", 0, 0, 0.7412], ["La", "3a", 0, 0, 0.8727], ["O", "9b", 0.0002, 0.6186, 0.1522], ["O", "9b", 0.0206, 0.6443, 0.0376], ["O", "9b", 0.0496, 0.3376, 0.9239]], "relaxed_in": "r²SCAN", "starting_structure": "a calculated one from the Alexandria database"}, "values": {"electron_frohlich_coupling": 3.37, "electron_polaron_binding_meV": 165, "electron_polaron_mass_m_e": 1.3, "hole_frohlich_coupling": null, "hole_polaron_binding_meV": null, "hole_polaron_mass_m_e": null, "mean_longitudinal_polar_phonon_meV": 47}, "ground_state": {"method": "r²SCAN", "program": "dft", "energy_above_hull_meV_per_atom": 113, "magnetic_order": "none"}, "notes_on_the_results": {"notes": ["ε∞ is 3.79 and ε₀ is 36.4, and 1/ε∞ − 1/ε₀, as a mean over directions, is 0.236. The longitudinal polar modes that screen most lie between 16 and 70 meV. One mean stands for them only roughly.", "Electrons, at Γ: the conductivity mass is 0.62, and α uses ⟨√m⟩² = 0.62. Summed over the polar modes, α is 3.37, and with a mean phonon of 47 meV the length √(ħ/2mω) is 11.4 Å. The polaron is bound by 165 meV, and its mass is 1.3.", "Holes, at Γ: the conductivity mass is 2.6, and α uses ⟨√m⟩² = 3.1. Summed over the polar modes, α is 7.41, and with a mean phonon of 47 meV the length √(ħ/2mω) is 5.1 Å. The polaron is bound by 411 meV, and its mass is 52. By direction and band, the masses run from about 2.4 to 12 or more, so one mass stands for them only roughly. The polaron's binding and mass are unsure, since so strongly coupled a carrier may well trap itself and hop, which a large polaron's model doesn't describe. None of these numbers for the holes counts as a value, since their band is so far from a parabola that the fitted conductivity mass may be far too light, and since in r²SCAN another valley at the zone-boundary point k = (0, 0.5, 1), or a flat stretch of the band, lies within 0.05 eV of their edge, and the model leaves that out.", "The remaining notes are on the crystal's structure and ground state.", "Another structure of this formula, one from the Materials Project in space group Cc, lies 74 meV per atom below the crystal."]}, "run_times": {"this_property": ["r²SCAN DFPT Γ-point phonons, permittivity and Born charges with their ground state (16 atoms, 32 k-points, further k-points of its own for the field's response): 62 s on 16 vCPUs (Intel Xeon).", "r²SCAN single point with band energies (16 atoms, 32 k-points, bands at 77 k-points): 20 s on 16 vCPUs (Intel Xeon).", "r²SCAN single point with band energies, 3 runs (16 atoms, 32 k-points, bands at 22 k-points): 26 to 32 s each on 4 vCPUs (Intel Xeon), summing to 89 s.", "Together these used 28 vCPU-minutes."]}}